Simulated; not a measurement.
{"step": "SiH4* + F* → SiH3* + HF*", "covered_by": "F*, 12 in the cell, or 9.7 a nm²", "face": "tetragonal MoSi₂(112)", "about": "Part of a network of reactions for the thermal atomic layer deposition of MoSi2 on itself. The slab was cut from the crystal at rev-vdW-DF2's lattice (a = 3.215, c = 7.867 Å), and is 8.3 Å thick, with its lowest 57% of atoms held and Si outermost. In rev-vdW-DF2 it had the lowest surface energy of 19 endings of 9 low-index faces that aren't polar, each in its smallest cell, at chemical potentials midway between those of the film's equilibria with its two neighbouring solids. In rev-vdW-DF2's tests of this slab with Cl, CO and an adatom, a finer k-mesh than the energies' moved an energy of adsorption by up to 0.02 eV (1.8%), a wider cell (where the site was the same) by 0.03 eV (2.3%), and more held layers by 0.09 eV (7.4%), where the percentages are of those energies' mean size. Its outer atoms shift off their symmetric places, in patterns that lie within 0.02 eV a cell of one another. The film is taken to be this form of the crystal, though it may grow in another, or be amorphous.", "method": "Plane-wave PAW DFT in our DFT code. rev-vdW-DF2 made the structures and vibrations, from starts that learned potentials proposed, and r²SCAN+rVV10, optB88-vdW and RPBE are single points on those structures. optB88-vdW is close kin to rev-vdW-DF2, so their agreement shows little. RPBE has no dispersion, so it binds large fragments too weakly, to the slab and to each other. A star marks what is adsorbed. Energies are electronic, with no zero-point energy unless they say so. PET-MAD ran with D3 dispersion. The slab is Mo24Si60, with its lowest 48 atoms held, in a cell of 1.24 nm² by 25 Å, with a dipole correction. Its k-mesh is 2×2 shifted for structures and 3×3 for energies, which are extrapolated from a Gaussian smearing of 0.2 eV. Each energy had a search for lower electronic states. rev-vdW-DF2's also tested for a magnet, and the other methods have spin only where it found one. In a bond or a structure the slab's atoms are marked (s) and the layer's (l), and z is from the slab's highest atom under the layer alone. Atoms count as bonded within 1.22 times the sum of their covalent radii plus 0.1 Å, and hollows of different stacking aren't told apart. Wavenumbers are with the slab held still, so by the reduced mass the stretch of a bond to one of its atoms is too low, by up to about half where that atom is much the lighter. The layer is held still too, so the stretch of a heavy atom's bond to one of its light atoms can be several times too low. The layer's copies are spectators, and whatever the equation names is added to them. Every structure has that same count, which stay whole on the slab but are arranged anew, and its energy is taken against the layer alone, as its own search arranged it, which needn't be the lowest way. What is added can squeeze the spectators into the rest of a small cell, which can cost more than on a wide face at this coverage. Only a metal atom that is added, bare or in a complex, may bond to spectators, and not if one of its ligands is their like. Any other bond to one counts as another species, and so as another step. Whether such a layer would form, or last at a process's temperature, isn't tested here. Each reactant and product is at its lowest found, in a cell of its own with the whole layer. But SiH4* was sought by landing the free molecule, so a lower form may lie behind a barrier. A path may pass through such a form, and the values still count from the given one.", "the_layer_alone_in_rev-vdW-DF2": {"copies_by_their_bonds": {"F to 1 Si": 8, "F to 1 Mo and 1 Si": 3, "F to 2 Si": 1}, "it_rebuilds_the_face": "It moves atoms of the slab by up to about 1.6 Å."}, "search": "The learned potential PET-MAD began 18 scans and 40 guesses with the bonds half made, tried tops in 112 further arrangements of the spectators, and refined the lowest. DFT tried 2 of its lowest paths, and a lower one may exist. Moves between sites, of the spectators too, are taken to be faster than the step.", "known_errors": ["Against 15 barriers of small molecules on Ru, Rh, Ir and NiAl, derived from measurements (three are those of functionals that match molecular beams, one of them RPBE), the mean absolute error was 0.41 eV (46% of the mean size) in rev-vdW-DF2, 0.50 (55%) in r²SCAN+rVV10, 0.35 (39%) in optB88-vdW and 0.16 (18%) in RPBE. On average rev-vdW-DF2 put the 7 from the gas 0.56 eV (77%) too low, the 5 splittings on the surface 0.29 eV (31%) too low and the 3 recombinations 0.28 eV (22%) too high. In rev-vdW-DF2, 29 differences between them of over 0.2 eV (0.87 on average) were 58% off, and 86% had the right sign. So rev-vdW-DF2 missed our pass mark (0.2 eV and 25%, with differences under 50% off and 85% right in sign). RPBE met it. Trends between faces are barely tested. No measured case had a halogen, a precursor or a large ligand, or was on Mo or a silicide.", "That check is of clean faces. Among spectators only two values were checked, water's binding among O on Ru and CO's barrier to burning among O on Rh (with 0.44 of a layer, against the measured 0.5), and the mean absolute error was 0.18 eV (20% of the mean size) in rev-vdW-DF2, 0.33 (37%) in r²SCAN+rVV10, 0.18 (21%) in optB88-vdW and 0.27 (30%) in RPBE. These are too few for a pass.", "A lower arrangement may exist. A fragment that is no step's reactant has seldom had such a start.", "Of 161 random states and tops on covered faces, a search twice as long from another seed found one lower by over 0.1 eV for 29 (18%), by 1.12 eV at most, and only a higher one for 25. It found one for 1 of the 2 that had none.", "In 14 random cases with no spin in the narrower cells, VASP's r²SCAN+rVV10 gave the saddles' heights over their two ends within 0.008 eV of this program's on average (1.0% of their mean size), and 0.04 eV at worst."], "outcome": "The top is a saddle that was converged on DFT's forces, with a negative curvature along its mode. DFT relaxations from its two sides gave the structures before and after it. Those could stop at 0.05 eV/Å, so either may be a shelf and no true minimum.", "top_above_the_reactants_eV": {"covered": {"rev-vdW-DF2": 2.34, "r²SCAN+rVV10": 2.42, "optB88-vdW": 2.42, "RPBE": 2.43, "range": "0.09 eV, 4% of their mean size (0.08 eV without RPBE)"}, "clean": {"rev-vdW-DF2": 1.93, "r²SCAN+rVV10": 2.02, "optB88-vdW": 2.05, "RPBE": 2.05}}, "top_above_the_products_eV": {"covered": {"rev-vdW-DF2": 1.63, "r²SCAN+rVV10": 1.77, "optB88-vdW": 1.43, "RPBE": 1.74, "range": "0.34 eV, 21% of their mean size (0.34 eV without RPBE)"}, "clean": {"rev-vdW-DF2": 1.02, "r²SCAN+rVV10": 1.07, "optB88-vdW": 1.06, "RPBE": 1.22}}, "reaction_energy_eV": {"covered": {"rev-vdW-DF2": 0.71, "r²SCAN+rVV10": 0.66, "optB88-vdW": 0.99, "RPBE": 0.69, "range": "0.33 eV, 43% of their mean size (0.33 eV without RPBE)", "signs": "agree"}, "clean": {"rev-vdW-DF2": 0.9, "r²SCAN+rVV10": 0.94, "optB88-vdW": 0.99, "RPBE": 0.83}}, "rise_of_the_top_from_the_clean_face_eV": {"rev-vdW-DF2": 1.22, "r²SCAN+rVV10": 1.29, "optB88-vdW": 1.04, "RPBE": 1.48, "range": "0.44 eV, 35% of their mean size (0.25 eV without RPBE)", "signs": "agree"}, "rates": {"about": "By transition-state theory, at kT/h over the highest in free energy of the top and the two sides, with no tunnelling, diffusion or count of equivalent paths. Where two fragments meet, a constant is per site, and is to be multiplied by both coverages. The adsorbate's atoms vibrate harmonically on a rigid slab, with imaginary modes and those under 50 cm⁻¹ raised to that, which understates the entropy of what is loosely bound. They leave out the layer's own vibrations and the entropy of its arrangements.", "°C": [200, 300, 400], "forward": {"rev-vdW-DF2_zero_point_change_to_the_top_eV": -0.1, "rev-vdW-DF2_prefactor_over_the_top_at_300_°C_per_s": "7.8e+11", "log10_rate_constant_per_s": {"rev-vdW-DF2": [-12.0, -7.8, -4.8], "r²SCAN+rVV10": [-12.9, -8.6, -5.5], "optB88-vdW": [-12.9, -8.5, -5.5], "RPBE": [-13.0, -8.6, -5.6], "range": [1.0, 0.8, 0.8], "range_without_RPBE": [0.9, 0.8, 0.7]}}, "backward": {"rev-vdW-DF2_zero_point_change_to_the_top_eV": -0.15, "rev-vdW-DF2_prefactor_over_the_top_at_300_°C_per_s": "4.6e+12", "log10_rate_constant_per_s": {"rev-vdW-DF2": [-3.1, -0.3, 1.6], "r²SCAN+rVV10": [-4.6, -1.5, 0.6], "optB88-vdW": [-1.0, 1.5, 3.2], "RPBE": [-4.3, -1.3, 0.8], "range": [3.6, 3.0, 2.6], "range_without_RPBE": [3.6, 3.0, 2.6]}}}, "in_rev-vdW-DF2": {"apart": {"SiH4*": "no bond to the slab", "F*": "F to 1 Si", "HF*": "no bond to the slab", "SiH3*": "Si to 1 Mo and 2 Si; H to 1 Si"}, "along_the_path": {"before": {"eV_against_the_top_on_the_structures_mesh": -1.48, "parting_Si1–H2_Å": 1.55, "forming_H2–F6_Å": 2.74, "bonded": "H to 1 Si; F to 1 Si"}, "top": {"eV_against_the_top_on_the_structures_mesh": 0.0, "parting_Si1–H2_Å": 1.98, "forming_H2–F6_Å": 1.16, "bonded": "Si to 1 Si; F to 1 Si"}, "after": {"eV_against_the_top_on_the_structures_mesh": -0.83, "parting_Si1–H2_Å": 3.77, "forming_H2–F6_Å": 0.94, "bonded": "Si to 1 Si"}}, "at_the_top": {"bonds_to_the_slab_Å": {"Si1–Si(s)": [2.52], "F6–Si(s)": [1.96]}, "own_bonds_Å": {"Si1–H3": 1.49, "Si1–H4": 1.49, "Si1–H5": 1.49, "H2–F6": 1.16}, "bader_charge_e": -0.21, "bader_charges_e": {"Si1": 2.01, "H2": 0.34, "H3": -0.61, "H4": -0.61, "H5": -0.59, "F6": -0.76}, "work_function_eV": {"the_layer_alone": 6.27, "with_it": 5.93}, "wavenumbers_cm-1": "768i 75 96 121 203 210 301 337 471 561 729 801 894 908 1008 2155 2179 2195", "to_the_nearest_spectators_Å": ["F6–F(l) 2.84", "H3–F(l) 2.84", "H5–F(l) 2.87"], "structure_Å": "Si1 0.00 0.00 1.59; H2 0.80 -1.34 0.38; H3 1.36 0.02 2.20; H4 -0.88 -1.01 2.22; H5 -0.60 1.37 1.60; F6 1.40 -2.32 0.26; Si(s) 0.06 -0.02 -0.93; Si(s) 0.87 -3.01 -1.50; F(l) 4.10 -3.03 -0.29; F(l) 3.63 1.26 1.02; F(l) -2.90 2.83 0.72"}}, "notes_on_the_results": {"doubts": ["SiH4*, with the layer, moves an atom of the slab by about 1.59 Å, so it doesn't simply lie on the face as that was cut.", "F*, with the layer, moves an atom of the slab by about 1.58 Å, so it doesn't simply lie on the face as that was cut.", "HF*, with the layer, moves an atom of the slab by about 1.59 Å, so it doesn't simply lie on the face as that was cut.", "SiH3*, with the layer, moves an atom of the slab by about 1.64 Å, so it doesn't simply lie on the face as that was cut.", "The top, with the layer, moves an atom of the slab by about 1.49 Å, so it doesn't simply lie on the face as that was cut."]}, "run_times": ["a search for a fragment's layers with the learned potential PET-MAD (113 atoms): 2,383 s on 16 vCPUs (AMD EPYC).", "anneals by molecular dynamics, and relaxations with a learned potential, and not DFT (96 atoms): 78 s on one shared H100.", "relaxations with a learned potential, and not DFT (96 atoms): 2 s on one shared H100.", "rev-vdW-DF2 relaxation of a slab in our DFT code, 5 runs (96 atoms): 72 to 110 s each on 16 vCPUs (AMD EPYC).", "rev-vdW-DF2 single point on a slab in our DFT code, with a search for lower electronic states, 3 runs (96 to 102 atoms): 21 to 209 s each on 16 vCPUs (AMD EPYC).", "a search for a fragment's poses with the learned potential PET-MAD (89 atoms): 135 s on 16 vCPUs (AMD EPYC).", "a search for a step's saddles with the learned potential PET-MAD, 2 runs (90 to 102 atoms): 2,429 to 2,506 s each on 16 vCPUs (AMD EPYC).", "a search for a fragment's poses among spectators with the learned potential PET-MAD (101 atoms): 847 s on 16 vCPUs (AMD EPYC).", "rev-vdW-DF2 search for a saddle and its ends in our DFT code, with the learned potential PET-MAD choosing the steps (102 atoms): 689 s on 16 vCPUs (AMD EPYC).", "r²SCAN+rVV10 single point on a slab in our DFT code, with a search for lower electronic states, 2 runs (96 to 102 atoms): 103 to 116 s each on 16 vCPUs (AMD EPYC).", "optB88-vdW single point on a slab in our DFT code, with a search for lower electronic states, 2 runs (96 to 102 atoms): 35 to 56 s each on 16 vCPUs (AMD EPYC).", "RPBE single point on a slab in our DFT code, with a search for lower electronic states, 2 runs (96 to 102 atoms): 26 to 52 s each on 16 vCPUs (AMD EPYC).", "rev-vdW-DF2 force constants of an adsorbate by finite differences in our DFT code (102 atoms): 537 s on 16 vCPUs (AMD EPYC)."]}